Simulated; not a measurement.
{"formula": "Sc2Se2S", "space_group": "C2/m", "property": "point defect", "of": {"defect": "S vacancy"}, "method": {"name": "HSE06 supercell at one k-point, with the atoms held where r²SCAN left them after a search in PBEsol, and corrected for its size", "program": "VASP 6.6.1, with our DFT code for the band gap and the permittivities, and pydefect 0.10.1 for the correction", "known_error": "Seven anion vacancies' levels were 0.5 eV from measured ones on average."}, "notes": ["Charges from +2 to 0 were calculated, in a supercell of 50 atoms whose images lie 10.5 Å apart. There, at one mean-value k-point, away from Γ, VASP relaxed five defect structures with PBEsol, and then, with r²SCAN, the best at each charge that the defect held. A relaxation stops, often at its first step in the second functional, once it is predicted to gain under 4 meV more in the first or 8 meV in the second, and that gain is counted. One that runs out of steps may have up to 50 meV left. The size correction (after Kumagai and Oba) uses a static permittivity of 21 to 25 by axis.", "A shallow level's depth isn't the hybrid's own, since the model takes its mass and permittivity from the study in r²SCAN."], "caution": "Some of these results are doubtful; see the notes after them.", "values": {"host_band_gap_eV": 1.53, "stable_charges": [2, 1, 0], "further_charges_may_be_stable": true, "transition_levels": [{"charges": "+2/+1", "above_valence_band_eV": 1.48, "below_conduction_band_eV": 0.05, "kind": "shallow donor"}, {"charges": "+1/0", "above_valence_band_eV": 1.52, "below_conduction_band_eV": 0.01, "kind": "shallow donor"}]}, "structure": {"cell": {"a": 6.524, "b": 11.458, "c": 6.487, "beta": 107.19}, "sites": [["Sc", "2a", 0, 0, 0], ["Sc", "2d", 0, 0.5, 0.5], ["Sc", "4g", 0, 0.3376, 0], ["Se", "8j", 0.2422, 0.164, 0.252], ["S", "4i", 0.2746, 0, 0.7685]], "relaxed_in": "r²SCAN", "starting_structure": "a calculated one, made by putting other elements into a structure from the Materials Project or the Crystallography Open Database and relaxing it with the learned potential PET-OMat"}, "ground_state": {"method": "r²SCAN", "program": "our DFT code", "energy_above_hull_meV_per_atom": 8, "magnetic_order": "none"}, "notes_on_the_results": {"notes": ["VASP then ran HSE06 on two of the defect's structures and on the perfect cell, with the atoms held. Those are the states that were stable in r²SCAN or might become so, and the hybrid hasn't tested any other charge. The valence-band top is the perfect cell's highest level, moved by r²SCAN's step from its k-point to the true top, and the gap of 1.5 eV is HSE06's by our DFT code.", "As the Fermi level rises through the gap, the defect's charge goes from +2 to +1, then 0. (+2/+1) is shallow: no deeper state of its electron was found, and a hydrogen-like model with a calculated band mass of 0.46 free-electron masses binds it by roughly 0.049 eV. (+1/0) is shallow: no deeper state of its electron was found, and a hydrogen-like model with a calculated band mass of 0.46 free-electron masses binds it by roughly 0.012 eV. No negative state was found to be stable in the gap.", "Counting from the valence-band top, the study from r²SCAN's energies, in the same gap, has (+2/+1) shallow, about 0.049 eV from the conduction-band bottom by a hydrogen-like model; (+1/0) shallow, about 0.012 eV from the conduction-band bottom by a hydrogen-like model.", "At a charge of +2, its 4 nearest Sc (at first 2.56 to 2.66 Å away) move about 0.25 Å outwards.", "In HSE06 some of the charge is in a band at a charge of +1, so that state is left out.", "No run was made at a negative charge, since the search stops where PBEsol shows no level of the defect's own for more electrons, so such a state isn't ruled out.", "These further numbers aren't settled. A state at a charge of +1 isn't counted, since some of the charge is in a band. If it is counted, then by HSE06's own states, at +2 and +1, (+2/+1) lies 0.05 eV inside the conduction band. The energy of so spread an electron depends on the cell. At its one k-point, the perfect crystal's lowest empty level lies 0.39 eV above the conduction-band bottom, and the electron gains up to 0.11 eV by exchange with itself.", "The remaining notes are on the crystal's structure and ground state.", "At its size, the gap in r²SCAN is typically 20 to 40% too narrow, by our tests, and can be under half the real one."]}, "run_times": {"this_property": ["Our DFT code, r²SCAN single point (10 atoms, 36 k-points): 5 s on 4 vCPUs (AMD EPYC 9R45).", "Our DFT code, HSE06 single point with band energies (10 atoms, 80 k-points, bands at 2 k-points): 2.6 min on 16 vCPUs (Intel Xeon).", "Our DFT code, r²SCAN single point with band energies (10 atoms, 100 k-points, bands at 4 k-points): 13 s on 4 vCPUs (Intel Xeon 6975P-C).", "Our DFT code, r²SCAN DFPT Γ-point phonons, permittivity and Born charges with their ground state (10 atoms, 80 k-points, further k-points of its own for the field's response): 3.5 min on 4 vCPUs (Intel Xeon Gold 6455B).", "pydefect, finite-size charge corrections, 6 runs: 2 to 4 s each on 4 vCPUs, summing to 16 s.", "Its runs, timed or not, include those on the perfect crystal, and the semilocal search for the defect's structures."]}}